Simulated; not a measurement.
{"formula": "Sc2PtSn", "space_group": "P4/mmm", "property": "orbital make-up of the electronic states", "method": {"name": "r²SCAN, with Löwdin's projections of the states", "program": "our DFT code", "known_error": "In our tests on 61 crystals, our DFT code and VASP agreed within 0.05 eV on a centre and 1 point on a share nine times in ten, but another choice of orbitals often changes a share by 10 to 60% of itself, and typically moves a centre by 0.1 eV, or by 0.3 for an early metal's d and 0.7 for a metal's p."}, "notes": ["Our DFT code projects the states on free atoms' orbitals, made orthogonal by Löwdin's method, and our own script averages over energy, so counts and shares are approximate.", "A shell's centre is the mean energy of the middle 80% of its filled states, over all its element's atoms, and its marks are the means around their 10% and 90% points. Its count includes its share of the bonds, so a formally empty shell has one too.", "Energies are from the Fermi level, and states are counted down to −12 eV, or −17 for Sc 3d, Sn 5s and Sn 5p. A shell may have gaps between its marks, so its centre is a mean and needn't be a level. Weight in a distant band can pull a mark far out, and the centre too.", "Densities of states are of both spins, and are converged to about 5%, except beside narrow peaks and in dips. Those at the Fermi level are averaged over about 0.1 eV, so beside a steep edge they take in its tail.", "The rest of the states lies in shells that aren't named, such as most elements' outer s, or in no orbital, as between the atoms. Most metals' empty p shells aren't projected on, so their neighbours' counts and shares take in part of that weight.", "The d shell of Sc is wide enough to take in part of the neighbours' states, so its weight in the filled states and at the Fermi level can be too high.", "These states are calculated without spin–orbit coupling, which would split Pt 5d and Sn 5p."], "caution": "The crystal's structure or ground state is in some doubt; see the notes after the results.", "structure": {"cell": {"a": 3.292, "c": 7.489}, "sites": [["Sc", "2g", 0, 0, 0.2171], ["Pt", "1c", 0.5, 0.5, 0], ["Sn", "1d", 0.5, 0.5, 0.5]], "relaxed_in": "r²SCAN", "starting_structure": "a calculated one from the Alexandria database"}, "values": {"filled_shells": {"Sc 3d": {"electrons_per_atom": 1.8, "centre_eV": -2.6, "lower_mark_eV": -5.5, "upper_mark_eV": -0.3}, "Pt 5d": {"electrons_per_atom": 9.0, "centre_eV": -3.91, "lower_mark_eV": -4.9, "upper_mark_eV": -2.3}, "Sn 5s": {"electrons_per_atom": 1.5, "centre_eV": -7.86, "lower_mark_eV": -10.0, "upper_mark_eV": -3.3}, "Sn 5p": {"electrons_per_atom": 3.1, "centre_eV": -3.15, "lower_mark_eV": -6.5, "upper_mark_eV": -1.0}}, "states_at_the_fermi_level_per_eV_per_atom": 0.45, "mean_states_per_eV_per_atom_in_ranges_from_the_fermi_level": {"−1.5 to 0 eV": 0.45, "−0.3 to 0 eV": 0.48, "0 to 0.3 eV": 0.73, "0 to 1.5 eV": 1.3}, "shares_at_the_fermi_level_percent": {"Sc 3d": 63, "Pt 5d": 11, "Sn 5p": 9, "Sn 5s": 2, "the rest": 15}, "states_at_the_fermi_level_per_eV_per_atom_of_its_element": {"Sc 3d": 0.57, "Pt 5d": 0.19, "Sn 5s": 0.033, "Sn 5p": 0.17}}, "ground_state": {"method": "r²SCAN", "program": "our DFT code", "energy_above_hull_meV_per_atom": 117, "magnetic_order": "none"}, "notes_on_the_results": {"notes": ["Within 1.5 eV of the Fermi level the density of states, per eV and atom and averaged over about 0.1 eV, is highest (1.97) at +1.15 eV. Within 1.5 eV of the Fermi level it is lowest (0.38) at −1.35 eV.", "The remaining notes are on the crystal's structure and ground state.", "The crystal lies 117 meV per atom above another structure of this formula, one from Alexandria in space group P2_1/m."]}, "run_times": {"this_property": ["Our DFT code, r²SCAN single point with density of states (4 atoms, 605 k-points, 3,600-point k-mesh for the density of states): 30 s on 4 vCPUs (Intel Xeon)."]}}